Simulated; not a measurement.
{"formula": "LaPt2Zn5", "space_group": "Immm", "property": "orbital make-up of the electronic states", "method": {"name": "r²SCAN, with Löwdin's projections of the states", "program": "our DFT code", "known_error": "In our tests on 61 crystals, our DFT code and VASP agreed within 0.05 eV on a centre and 1 point on a share nine times in ten, but another choice of orbitals often changes a share by 10 to 60% of itself, and typically moves a centre by 0.1 eV, or by 0.3 for an early metal's d and 0.7 for a metal's p."}, "notes": ["Our DFT code projects the states on free atoms' orbitals, made orthogonal by Löwdin's method, and our own script averages over energy, so counts and shares are approximate.", "A shell's centre is the mean energy of the middle 80% of its filled states, over all its element's atoms, and its marks are the means around their 10% and 90% points. Its count includes its share of the bonds, so a formally empty shell has one too.", "In our tests against measurement (in arXiv:1505.05245 and arXiv:2007.11150), r²SCAN put the d states of Zn and Cd 1.6 to 3.2 eV too high.", "Energies are from the Fermi level, and states are counted down to −12 eV, or −17 for La 5d and Zn 3d. A shell may have gaps between its marks, so its centre is a mean and needn't be a level. Weight in a distant band can pull a mark far out, and the centre too.", "Densities of states are of both spins, and are converged to about 5%, except beside narrow peaks and in dips. Those at the Fermi level are averaged over about 0.1 eV, so beside a steep edge they take in its tail.", "The d shell of La is wide enough to take in part of the neighbours' states, so its weight in the filled states and at the Fermi level can be too high.", "The f shell of La is empty in the free atom, so its count is mixed in from other states, and its weight in the filled states and at the Fermi level depends much on the projection.", "These states are calculated without spin–orbit coupling, which would split Pt 5d."], "caution": "Some of these results are doubtful; see the notes after them.", "structure": {"cell": {"a": 4.025, "b": 7.36, "c": 9.733}, "sites": [["La", "2a", 0, 0, 0], ["Pt", "4j", 0.5, 0, 0.2431], ["Zn", "2d", 0.5, 0, 0.5], ["Zn", "8l", 0, 0.1806, 0.3538]], "relaxed_in": "r²SCAN", "starting_structure": "a calculated one from the Alexandria database"}, "values": {"filled_shells": {"La 5d": {"electrons_per_atom": 2.5, "centre_eV": -2.48, "lower_mark_eV": -6.1, "upper_mark_eV": -0.3}, "La 4f": {"electrons_per_atom": 0.2, "centre_eV": -1.94, "lower_mark_eV": -4.7, "upper_mark_eV": -0.2}, "Pt 5d": {"electrons_per_atom": 9.3, "centre_eV": -3.48, "lower_mark_eV": -5.5, "upper_mark_eV": -2.2}, "Zn 3d": {"electrons_per_atom": 10.0, "centre_eV": -7.36, "lower_mark_eV": -7.9, "upper_mark_eV": -6.8}}, "states_at_the_fermi_level_per_eV_per_atom": 0.41, "mean_states_per_eV_per_atom_in_ranges_from_the_fermi_level": {"−1.5 to 0 eV": 0.38, "−0.3 to 0 eV": 0.42, "0 to 0.3 eV": 0.39, "0 to 1.5 eV": 0.39}, "shares_at_the_fermi_level_percent": {"La 5d": 23, "Pt 5d": 12, "La 4f": 3, "Zn 3d": 1, "the rest": 60}, "states_at_the_fermi_level_per_eV_per_atom_of_its_element": {"La 5d": 0.77, "La 4f": 0.11, "Pt 5d": 0.2, "Zn 3d": 0.008}}, "ground_state": {"method": "r²SCAN", "program": "our DFT code", "energy_above_hull_meV_per_atom": 62, "magnetic_order": "none"}, "notes_on_the_results": {"notes": ["Within 1.5 eV of the Fermi level the density of states, per eV and atom and averaged over about 0.1 eV, is highest (0.48) at +0.65 eV. Within 1.5 eV of the Fermi level it is lowest (0.30) at +1.35 eV.", "The rest of the states lies in shells that aren't named, such as most elements' outer s, or in no orbital, as between the atoms. At the Fermi level it is so large that the named shells are a poor description. Most metals' empty p shells aren't projected on, so their neighbours' counts and shares take in part of that weight."]}, "run_times": {"this_property": ["Our DFT code, r²SCAN single point with density of states (8 atoms, 10×10×10 k-mesh, 19×19×19 k-mesh for the density of states): 48 s on 16 vCPUs (AMD EPYC)."]}}